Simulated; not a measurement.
{"formula": "TiAlB4", "space_group": "Immm", "property": "relaxed structure and formation energy", "method": {"name": "r²SCAN", "program": "dft", "known_error": "On alloys and other crystals with few anions or none in our tests, it missed measured formation enthalpies by 0.05 eV per atom and volumes by 1.5% on average. Its competing phases and elements may have used any of our builds. Put on one zero, their energies agreed within 0.13 meV per atom in nine of ten, but about one magnetic run in fifty ended in another state."}, "notes": ["A learned potential took the relaxation's first steps, and DFT finished it. No distortion of lower symmetry was looked for, except any that an order of spins or orbitals brings, so the crystal may be unstable against one.", "The hull is built from a list of measured and predicted phases of these elements, in the same method. Most of those were relaxed by a learned potential and then loosely by DFT, which in a few left the potential's cell as it was.", "In our tests the cohesive energies of 22 transition metals missed by 0.4 eV per atom on average, and a compound carries its elements' errors in proportion.", "The states at the Fermi level are averaged over about 0.1 eV.", "The formation energy is relative to ω-Ti (lower in r²SCAN than its usual form), fcc Al and α-rhombohedral B.", "Our list of phases has no other structure of this formula, so none was compared."], "structure": {"cell": {"a": 3.003, "b": 5.163, "c": 6.573}, "sites": [["Ti", "2a", 0, 0, 0], ["Al", "2c", 0.5, 0.5, 0], ["B", "8l", 0, 0.3337, 0.2509]], "relaxed_in": "r²SCAN", "before_relaxation": {"source": "a calculated one from the Alexandria database", "space_group": "Immm", "cell": {"a": 3.014, "b": 5.181, "c": 6.594}, "sites": [["Ti", "2a", 0, 0, 0], ["Al", "2c", 0.5, 0.5, 0], ["B", "8l", 0, 0.3337, 0.2507]]}}, "values": {"formation_energy_eV_per_atom": -0.533, "energy_above_hull_meV_per_atom": 56, "cohesive_energy_eV_per_atom": 6.04, "band_gap_eV": 0.0, "states_at_fermi_level_per_eV_per_atom": 0.2, "unenhanced_sommerfeld_coefficient_mJ_per_K2_per_mol_of_atoms": 0.47, "density_g_per_cm3": 3.85, "volume_Å3_per_atom": 8.49, "magnetic_order": "none", "dimensions_of_bonding": 3, "is_polar": false, "nearest_neighbours_Å": {"B–B": 1.72, "Al–B": 2.38, "Ti–B": 2.38}, "neighbours": {"Ti": "12 B at 2.38 Å, 4 Al at 2.99 Å and 2 Ti at 3.00 Å", "Al": "12 B (4 at 2.38 and 8 at 2.39 Å) and 4 Ti at 2.99 Å", "B": "3 B (1 at 1.72 and 2 at 1.73 Å), 3 Al (1 at 2.38 and 2 at 2.39 Å) and 3 Ti at 2.38 Å"}, "shortest_distances_of_other_pairs_Å": {"Al–Al": 3.0}, "lowest_mixture_of_other_formulas": [{"formula": "TiB2", "space_group": "P6/mmm", "share_of_atoms": 0.5, "formation_energy_eV_per_atom": -1.115, "structure_is_from": "the Materials Project"}, {"formula": "Al23B50", "space_group": "P-1", "share_of_atoms": 0.487, "formation_energy_eV_per_atom": -0.065, "structure_is_from": "the Materials Project"}, {"formula": "Al", "share_of_atoms": 0.013}], "energy_above_that_mixture_meV_per_atom": 56}, "notes_on_the_results": {"notes": ["No lower state came from starting with parallel or opposed spins."]}, "run_times": {"relaxation_and_ground_state": ["The learned potential PET-MAD, first guess at the structure, which DFT may not use (6 atoms): 11 s on 4 vCPUs (AMD EPYC).", "r²SCAN single point, 7 runs: from 5 s (6 atoms, 192 k-points, spin-polarised) to 11 s (12 atoms, 360 k-points, spin-polarised, light settings) on 4 vCPUs (AMD EPYC), summing to 54 s.", "r²SCAN single point, 3 runs (12 atoms, spin-polarised, light settings): from 5 s (360 k-points) to 7 s (384 k-points) on 16 vCPUs (AMD EPYC), summing to 18 s.", "r²SCAN relaxation (6 atoms, 800 k-points, 6 steps): 10 s on 4 vCPUs (AMD EPYC).", "r²SCAN single point with band energies (6 atoms, 864 k-points, bands at 645 k-points): 5 s on 16 vCPUs (AMD EPYC).", "Together these used 11 vCPU-minutes."]}}